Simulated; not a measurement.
{"formula": "K2NaInI6", "space_group": "R3", "property": "electric field gradients and quadrupole couplings", "method": {"name": "r²SCAN+rVV10", "program": "dft", "known_error": "In our tests on 74 crystals, 83 quadrupole couplings of various elements lay typically 10% from the measured ones, and within 25% four times in five, though small ones can be far off."}, "notes": ["The gradients are for atoms at rest. Vzz is the tensor's principal value of largest size. A coupling is the size of eQVzz/h, for the isotope's tabulated quadrupole moment Q (Stone, IAEA, INDC(NDS)-0833, 2021). A site's number counts its element's sites in the structure's order.", "Spin–orbit coupling is left out, which can move the gradients at and beside In and I. In our tests it moved some heavy elements' by next to nothing, and Bi's in Bi₂Se₃ by over half.", "The remaining notes are on the crystal's structure and ground state.", "The gap of a halide in r²SCAN+rVV10 is typically 25 to 35% too narrow, by our tests.", "With spin–orbit coupling a gap in r²SCAN+rVV10 is usually too narrow, so it needn't be nearer the real one than the gap without."], "values": {"sites": {"K1": {"Vzz_1e21_V_per_m2": 0.98, "asymmetry": 0.0, "isotope": "39K", "quadrupole_coupling_size_MHz": 1.43, "highest_NQR_line_MHz": 0.716}, "K2": {"Vzz_1e21_V_per_m2": 0.94, "asymmetry": 0.0, "isotope": "39K", "quadrupole_coupling_size_MHz": 1.38, "highest_NQR_line_MHz": 0.688}, "Na": {"Vzz_1e21_V_per_m2": 0.149, "asymmetry": 0.0, "isotope": "23Na", "quadrupole_coupling_size_MHz": 0.374, "highest_NQR_line_MHz": 0.187}, "In": {"Vzz_1e21_V_per_m2": 0.34, "asymmetry": 0.0, "isotope": "115In", "quadrupole_coupling_size_MHz": 6.32, "highest_NQR_line_MHz": 1.05}, "I1": {"Vzz_1e21_V_per_m2": 39.6, "asymmetry": 0.08, "Vzz_axis": "towards a neighbouring In", "isotope": "127I", "quadrupole_coupling_size_MHz": 659, "highest_NQR_line_MHz": 197}, "I2": {"Vzz_1e21_V_per_m2": 37.8, "asymmetry": 0.05, "Vzz_axis": "towards a neighbouring In", "isotope": "127I", "quadrupole_coupling_size_MHz": 628, "highest_NQR_line_MHz": 188}}}, "structure": {"cell": {"a": 8.371, "c": 19.956}, "sites": [["K", "3a", 0, 0, 0], ["K", "3a", 0, 0, 0.4884], ["Na", "3a", 0, 0, 0.2198], ["In", "3a", 0, 0, 0.7148], ["I", "9b", 0.0157, 0.4177, 0.4633], ["I", "9b", 0.0823, 0.7245, 0.2956]], "relaxed_in": "r²SCAN+rVV10", "starting_structure": "a calculated one from the Alexandria database"}, "ground_state": {"method": "r²SCAN+rVV10", "program": "dft", "energy_above_hull_meV_per_atom": 49, "magnetic_order": "none"}, "notes_on_the_results": {"notes": ["By Löwdin's projections, I1's p orbital along the axis of Vzz holds 1.62 electrons, and the two across it 1.93 each on average; I2's p orbital along the axis of Vzz holds 1.63 electrons, and the two across it 1.93 each on average. These counts move charge from anions to cations, so they compare only between sites with like neighbours, and to about 0.03 electron. In our tests such counts followed large changes of a gradient, but not always those of about 10%."]}, "run_times": {"this_property": ["r²SCAN+rVV10 single point with electric field gradients (10 atoms, 98 k-points): 38 s on 4 vCPUs (Intel Xeon).", "r²SCAN+rVV10 single point (10 atoms, 98 k-points): 49 s on 4 vCPUs (Intel Xeon).", "Together these used 5.8 vCPU-minutes."]}}